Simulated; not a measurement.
{"formula": "Ac2Mn2As2O3", "space_group": "I4/mmm", "property": "magnetocrystalline anisotropy and orbital moments", "method": {"name": "r²SCAN with spin–orbit coupling, by second variation with a local stand-in for r²SCAN's exchange–correlation kernel in the spins' response", "program": "dft", "known_error": "On 20 ferromagnetic metals in our tests, given their measured structures and orders, it had the measured easy direction for 15 and the anisotropy constant within a factor of two for 10, but another order can reverse its sign."}, "notes": ["These values belong to the calculated collinear order, which may well not be the real one, and another order would have others.", "The finest k-mesh has 1,944 points, with 99 empty bands and a smearing of 0.1 eV.", "An element's sites are numbered as they come in the structure.", "The remaining notes are on the crystal's structure and ground state.", "Without a U, r²SCAN can turn an insulating oxide or halide with moments into a metal.", "r²SCAN can give a metal moments that are too large, or that the real one lacks, and can choose the wrong order."], "caution": "The crystal's structure or ground state is in some doubt; see the notes after the results.", "values": {"anisotropy_constant_MJ_per_m3": null}, "structure": {"cell": {"a": 4.193, "c": 18.778}, "sites": [["Mn", "4c", 0, 0.5, 0], ["Ac", "4e", 0, 0, 0.1809], ["As", "4e", 0, 0, 0.4128], ["O", "2a", 0, 0, 0], ["O", "4d", 0, 0.5, 0.25]], "relaxed_in": "r²SCAN", "starting_structure": "a calculated one from the Alexandria database"}, "ground_state": {"method": "r²SCAN", "program": "dft", "energy_above_hull_meV_per_atom": 116, "magnetic_order": "ferromagnetic", "kind_of_order_is_decided_in_this_method": false}, "notes_on_the_results": {"notes": ["None of the figures below is given as a value, since it is an oxide or a halide that comes out as a metal, which is often false and then spoils the anisotropy.", "Spin–orbit coupling is added to the collinear state by second variation. In r²SCAN the spin moments within atomic spheres are Mn 3.63, As −0.15, O1 0.10 μB. The net spin moment gives μ₀M = 0.56 T.", "The spins come out lying in the plane at right angles to c. Along c they cost 0.42 meV per magnetic atom more, so K = −0.81 MJ/m³, to within about 0.07 from the k-points and their smearing.", "Orbital moments within atomic spheres, in second variation, with the spins along c and then along a, and positive where parallel to the atom's spin: Mn 0.001 and 0.009; As 0.004 and 0.008; O1 0.004 and 0.001 μB.", "The remaining notes are on the crystal's structure and ground state.", "The magnetic order is undecided, since the lowest states are too close to rank with confidence."]}, "run_times": {"this_property": ["r²SCAN single point with force-theorem magnetic anisotropy (9 atoms, 243 k-points, spin-polarised): 84 s on 4 vCPUs (Intel Xeon).", "r²SCAN single point with force-theorem magnetic anisotropy (9 atoms, 243 k-points, 1,944-point k-mesh for the non-self-consistent bands, spin-polarised): 1.7 min on 16 vCPUs (Intel Xeon).", "pymatgen, Ewald sums of magnetic dipoles: 2 s on 4 vCPUs (AMD EPYC).", "Together these used 33 vCPU-minutes."]}}